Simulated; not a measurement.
{"property": "binding energies and charge levels of a defect pair", "host": "β-Ga₂O₃", "formula": "Ga2O3", "space_group": "C2/m", "defect": "Ge on a site of Ga next to S on a site of O", "symbol": "Ge_Ga–S_O", "method": "The defects' values and the gaps are calculated by DFT, and not measured. The main ones are the hybrid HSE06's, with PBE0's and r²SCAN's beside them where those were obtained. The program is the DFT code, a plane-wave PAW code, at 420 eV, with one mean-value k-point in each supercell. In every functional the cell is held at r²SCAN's lattice, and the host's sites and the distances between them are r²SCAN's. At each charge r²SCAN relaxed many starts in the small cell (sites, bonds made or broken, spins and random moves), and the best of those in the main cell. HSE06 then relaxed the best few at the charges that might be stable, with further starts where a carrier might settle on one atom. PBE0, whose gap is wider, relaxed HSE06's lowest states again. Charged cells have Kumagai and Oba's correction (Phys. Rev. B 89, 195205), by our own code, with the static permittivity. Band edges are the perfect crystal's in the same functional, a hybrid's from a coarse mesh plus r²SCAN's change to a fine one, and they aren't shifted to the measured gap. As a check of the size, r²SCAN's lowest structures were relaxed again in the large cell. There is no spin–orbit coupling, dispersion term or vibrational energy. Each run's spin is collinear and fixed. Open shells with no net spin were tried only on dangling bonds in a covalent crystal, or where some moments had turned over by themselves. Holes on separate anions were mostly tried only with parallel spins, so their net spin is undecided.", "known_error": "Against 60 measured levels of pairs, most of them in Si and none a deep one in an oxide, this method's HSE06 missed by 0.09 eV on average and by at most 0.42, so close levels or spins may be in the wrong order, and 14 of the 60 came out metastable or at or beyond a band's edge. Against 18 measured binding energies HSE06 missed by 0.21 eV on average and by at most 0.74, nearly always binding too strongly. Other functionals' values weren't checked against measurements. Levels in wide-gap oxides and nitrides are probably less sure, since they move with the share of exact exchange. The large cell moved about 95% of r²SCAN's levels and bindings by 0.09 eV or less, though it tends to move a layered host's further. Searching 61 defects again, with three times the random moves, found a lower state in HSE06 for 5 of them, by 0.2 to 0.5 eV, and at 7 of 183 stable charges.", "definitions": "The two parts are nearest neighbours of their kinds of site, and an interstitial lies beside its partner or on an atom beside it. A binding energy is the separate parts' energy less the pair's, so it's positive where they attract. At a fixed charge the parts share it in the cheapest way that their counted states allow, which may leave a hole (h⁺) or an electron (e⁻) to the crystal. At a given Fermi level each has its own stable charge, and electrons come and go at that level. A neutral defect is the lowest of its neutral state and its charged ones with their carriers given to the crystal, at the band's edge or self-trapped. Each charge has the lowest sites, shape and spin that were found for it, so a level may join states on unlike sites. Levels are thermodynamic. Stable charges, structures and unlabelled values are HSE06's. A level at or just beyond an edge is of a localised state, and may lie inside the real gap, above all where HSE06's is too narrow. Another functional's values are for the same charges, from its own valence band, and may lie outside its own gap. They're left out where no such state was obtained in it, or its lowest isn't counted. A state isn't counted if a carrier has over 30% of its weight spread on the far half of the atoms, so shallow, hydrogen-like levels are missing, and such a donor or acceptor shows as charged across the gap. Nor is one in which the host breaks down at an extreme charge, by joining its anions with more holes than the parts bring or by further atoms leaving their sites, though most that have a milder charge's shape do count, as do most pairs with v_O at +2. Such states weren't searched in full. A state's energy is its cell's less the perfect cell's, with its electrons exchanged at the valence band's top and no reservoir for its atoms. Its nearest atoms are in Å from its middle. An atom's moment is the spin in its share of the cell, which can be a neighbour's dangling bond's. A small v is a vacancy.", "notes_with_values_in_HSE06_unless_they_name_another_method": ["Some of these results are doubtful; see the notes after them."], "band_gap_eV": {"HSE06": 4.18, "PBE0": 4.9, "r2SCAN": 3.03}, "binding_energies": {"at_fixed_charge": [{"reaction": "Ge_Ga(+1) + S_O(+4) → Ge_Ga–S_O(+5)", "doubt": "Undecided, since in HSE06 it would move by +0.5 eV with the rearranged states that aren't counted.", "binding_eV": {"HSE06": -1.65, "PBE0": -1.63}}, {"reaction": "Ge_Ga(+1) + S_O(+2) → Ge_Ga–S_O(+3)", "binding_eV": {"HSE06": -0.98, "PBE0": -0.99, "r2SCAN": -0.97, "r2SCAN_in_the_large_cell": -0.94}}, {"reaction": "Ge_Ga(+1) + S_O(0) → Ge_Ga–S_O(+1)", "binding_eV": {"HSE06": -0.15, "PBE0": -0.15, "r2SCAN": -0.14, "r2SCAN_in_the_large_cell": -0.14}}], "by_fermi_level_in_HSE06": [{"fermi_level": "the host's own trapped hole's", "reaction": "Ge_Ga(+1) + S_O(+4) → Ge_Ga–S_O(+5)", "doubt": "Undecided, since in HSE06 it would move by -0.6 eV with the rearranged states that aren't counted.", "binding_eV": {"HSE06": -1.65}}, {"fermi_level": "mid-gap", "reaction": "Ge_Ga(+1) + S_O(0) → Ge_Ga–S_O(+1)", "binding_eV": {"HSE06": -0.15}}, {"fermi_level": "the conduction band's bottom", "reaction": "Ge_Ga(+1) + S_O(0) → Ge_Ga–S_O(+1)", "binding_eV": {"HSE06": -0.15}}], "between_neutral_defects_in_HSE06": {"binding_eV": {"HSE06": -0.15}, "with_their_carriers_in_the_crystal": ["Ge_Ga–S_O(+1)", "Ge_Ga(+1)"]}, "further_apart_in_r2SCAN": {"charge": 1, "about": "Some pairings beyond nearest neighbours, on the nearest pair's kinds of site, each relaxed once at its spin, with no search. A negative energy means that it's bound more strongly.", "pairings": [{"sites_apart_Å": 3.3, "energy_above_the_nearest_pair_eV": {"r2SCAN": -0.12}}, {"sites_apart_Å": 3.3, "energy_above_the_nearest_pair_eV": {"r2SCAN": -0.08}}, {"sites_apart_Å": 3.55, "energy_above_the_nearest_pair_eV": {"r2SCAN": -0.08}}, {"sites_apart_Å": 4.29, "energy_above_the_nearest_pair_eV": {"r2SCAN": -0.18}}, {"sites_apart_Å": 4.49, "energy_above_the_nearest_pair_eV": {"r2SCAN": -0.11}}]}}, "stable_charges_in_HSE06": [5, 3, 1], "charge_transition_levels": [{"transition": "(+5/+3)", "above_valence_band_eV": {"HSE06": 0.85, "PBE0": 1.24}, "below_conduction_band_in_HSE06_eV": 3.33}, {"transition": "(+3/+1)", "above_valence_band_eV": {"HSE06": 1.13, "PBE0": 1.52, "r2SCAN": 0.22, "r2SCAN_in_the_large_cell": 0.24}, "below_conduction_band_in_HSE06_eV": 3.05}], "levels_of_metastable_charges_between": [{"transition": "(+5/+4)", "above_valence_band_eV": {"HSE06": 1.69}, "below_conduction_band_in_HSE06_eV": 2.5}, {"transition": "(+4/+3)", "above_valence_band_eV": {"HSE06": 0.01, "r2SCAN": -0.73}, "below_conduction_band_in_HSE06_eV": 4.17}, {"transition": "(+3/+2)", "above_valence_band_eV": {"HSE06": 1.69, "r2SCAN": 0.55}, "below_conduction_band_in_HSE06_eV": 2.5}, {"transition": "(+2/+1)", "above_valence_band_eV": {"HSE06": 0.58, "r2SCAN": -0.1}, "below_conduction_band_in_HSE06_eV": 3.6}], "parts_alone": {"Ge_Ga": {"stable_charges_in_HSE06": [1], "charge_transition_levels": []}, "S_O": {"stable_charges_in_HSE06": [4, 2, 0], "charge_transition_levels": [{"transition": "(+4/+2)", "above_valence_band_eV": {"HSE06": 1.18, "PBE0": 1.57, "r2SCAN": 0.25, "r2SCAN_in_the_large_cell": 0.26}, "below_conduction_band_in_HSE06_eV": 3.0}, {"transition": "(+2/0)", "above_valence_band_eV": {"HSE06": 1.55, "PBE0": 1.94, "r2SCAN": 0.64, "r2SCAN_in_the_large_cell": 0.64}, "below_conduction_band_in_HSE06_eV": 2.63}], "levels_of_metastable_charges_between": [{"transition": "(+4/+3)", "above_valence_band_eV": {"HSE06": 1.83, "r2SCAN": 0.7}, "below_conduction_band_in_HSE06_eV": 2.35}, {"transition": "(+3/+2)", "above_valence_band_eV": {"HSE06": 0.53, "r2SCAN": -0.2}, "below_conduction_band_in_HSE06_eV": 3.65}, {"transition": "(+2/+1)", "above_valence_band_eV": {"HSE06": 2.06, "PBE0": 2.45, "r2SCAN": 0.9, "r2SCAN_in_the_large_cell": 0.9}, "below_conduction_band_in_HSE06_eV": 2.13}, {"transition": "(+1/0)", "above_valence_band_eV": {"HSE06": 1.05, "PBE0": 1.43, "r2SCAN": 0.38, "r2SCAN_in_the_large_cell": 0.38}, "below_conduction_band_in_HSE06_eV": 3.14}]}}, "states": [{"method": "HSE06", "charge": 5, "stable_for_fermi_levels_eV": [0.0, 0.85], "net_spin_μB": 0, "structure": "One S lies between the sites, with 2 O at 1.58 to 1.59 Å and 1 Ga at 2.36 Å. One Ge lies 0.37 Å from a 6-fold site of Ga, with 5 O at 1.79 to 1.93 Å. A 3-fold site of O is empty, 1.19 Å from the S and 2.30 Å from the Ge. Those two atoms are 3.05 Å apart. Of the host's other atoms, these have drawn apart: O–Ga from 1.94 to 2.72 Å and Ga–O from 1.94 to 2.75 Å.", "energy_eV": {"HSE06": -852.946}, "of_which_Kumagai_Oba_correction_eV": 3.827, "nearest_atoms": ["S 0.83 -0.57 -0.88", "Ge -0.64 1.14 1.17", "O 1.81 -1.77 -1.20", "O 1.80 0.64 -1.22", "O -0.76 2.47 2.37", "O -2.34 0.93 0.53", "O -0.23 2.34 -0.18", "O -0.76 -0.47 2.17", "O 1.23 0.97 1.61", "Ga -0.62 -2.27 1.11", "Ga -0.76 -0.59 -2.62"], "next_state_found": {"method": "HSE06", "higher_by_eV": {"HSE06": 0.17}, "net_spin_μB": 0, "structure": "One Ge lies 0.43 Å from a 4-fold site of Ga, with 3 O at 1.72 to 1.76 Å and 1 S at 2.29 Å. One S lies between the sites, with 2 O at 1.56 Å and 1 Ge at 2.29 Å. A 3-fold site of O is empty, 2.25 Å from the Ge and 1.19 Å from the S. Those two atoms are 2.29 Å apart. Of the host's other atoms, these have drawn apart: Ga–O from 1.94 to 2.75 Å and Ga–O from 1.94 to 2.77 Å."}}, {"method": "HSE06", "charge": 4, "stable_for_fermi_levels_eV": null, "net_spin_μB": 1, "structure": "One Ge lies between the sites, with 4 O at 1.75 to 1.91 Å. One S lies 0.81 Å from a 3-fold site of O, with 1 O at 1.59 Å and 1 Ga at 2.46 Å. A 4-fold site of Ga is empty, 1.16 Å from the Ge and 1.63 Å from the S. Those two atoms are 2.77 Å apart. Of the host's other atoms, these have drawn apart: Ga–O from 1.94 to 2.94 Å and Ga–O from 2.01 to 2.73 Å. Its largest moments, in μB, are 0.62 on S and 0.17 on O.", "energy_eV": {"HSE06": -851.259}, "of_which_Kumagai_Oba_correction_eV": 2.559}, {"method": "HSE06", "charge": 3, "stable_for_fermi_levels_eV": [0.85, 1.13], "net_spin_μB": 0, "structure": "One S lies 0.66 Å from a 3-fold site of O, with 1 O at 1.65 Å, 2 Ga at 2.28 to 2.68 Å and 1 Ge at 2.34 Å. One Ge lies on a 6-fold site of Ga, with 5 O at 1.85 to 1.99 Å and 1 S at 2.34 Å. Those two atoms are 2.34 Å apart. Of the host's other atoms, these have drawn apart: Ga–O from 1.94 to 2.94 Å.", "energy_eV": {"HSE06": -851.246}, "of_which_Kumagai_Oba_correction_eV": 1.559, "nearest_atoms": ["S 0.45 -0.71 -0.81", "Ge -0.45 0.71 0.81", "O 1.82 0.07 -1.29", "O -0.62 2.02 2.10", "O -2.24 0.57 0.32", "O -0.13 2.10 -0.42", "O 1.42 0.61 1.43", "O -0.59 -0.88 1.98", "Ga -0.72 -0.94 -2.75", "Ga -0.40 -2.65 0.83"], "next_state_found": {"method": "HSE06", "higher_by_eV": {"HSE06": 0.05}, "net_spin_μB": 0, "structure": "One Ge lies 0.39 Å from a 4-fold site of Ga, with 3 O at 1.73 to 1.75 Å and 1 S at 2.19 Å. One S lies 0.71 Å from a 3-fold site of O, with 1 O at 1.65 Å, 1 Ge at 2.19 Å and 1 Ga at 2.40 Å. Those two atoms are 2.19 Å apart. Of the host's other atoms, these have drawn apart: Ga–O from 1.94 to 2.91 Å."}}, {"method": "HSE06", "charge": 2, "stable_for_fermi_levels_eV": null, "net_spin_μB": 1, "structure": "One S lies 0.48 Å from a 3-fold site of O, with 2 Ga at 2.25 to 2.48 Å, 1 Ge at 2.29 Å and 4 O at 2.50 to 2.89 Å. One Ge lies on a 6-fold site of Ga, with 5 O at 1.86 to 2.00 Å and 1 S at 2.29 Å. Those two atoms are 2.29 Å apart. Its largest moments, in μB, are 0.52 on S and 0.31 on O.", "energy_eV": {"HSE06": -849.559}, "of_which_Kumagai_Oba_correction_eV": 0.755}, {"method": "HSE06", "charge": 1, "stable_for_fermi_levels_eV": [1.13, 4.18], "net_spin_μB": 0, "structure": "One Ge lies on a 4-fold site of Ga, with 3 O at 1.75 to 1.76 Å and 1 S at 2.13 Å. One S lies 0.42 Å from a 3-fold site of O, with 1 Ge at 2.13 Å, 4 Ga at 2.31 to 2.96 Å and 5 O at 2.79 to 2.85 Å. Those two atoms are 2.13 Å apart.", "energy_eV": {"HSE06": -848.977}, "of_which_Kumagai_Oba_correction_eV": 0.237, "nearest_atoms": ["Ge 0.47 0.00 0.95", "S -0.47 0.00 -0.95", "O 1.38 1.49 1.06", "O 1.38 -1.49 1.07", "O -0.88 0.00 2.09", "Ga 0.35 -1.65 -2.35", "Ga 0.35 1.65 -2.36"]}, {"method": "HSE06", "charge": -1, "stable_for_fermi_levels_eV": null, "net_spin_μB": 0, "structure": "One Ge lies 0.76 Å from a 4-fold site of Ga, with 3 O at 1.97 to 2.02 Å and 1 S at 2.39 Å. One S lies 0.40 Å from a 3-fold site of O, with 2 Ga at 2.29 Å, 1 Ge at 2.39 Å and 2 O at 2.92 to 2.93 Å. Those two atoms are 2.39 Å apart.", "energy_eV": {"HSE06": -839.835}, "of_which_Kumagai_Oba_correction_eV": 0.051}], "search": {"charges_tried": [-1, 0, 1, 2, 3, 4, 5, 6, 7], "r2SCAN_relaxations_in_the_small_cell": 556, "r2SCAN_relaxations_in_the_main_cell": 64, "HSE06_relaxations": 33}, "host_crystal": {"lattice": "relaxed in r²SCAN", "primitive_cell_Å": ["0.0000 3.0389 0.0000", "-1.3883 0.0000 5.6397", "6.1273 -1.5195 0.0024"], "atoms_Å": ["Ga 0.7000 0.0000 1.6630", "Ga 4.0390 1.5195 3.9792", "Ga 3.9246 0.0000 1.0480", "Ga 0.8144 1.5195 4.5941", "O 1.1667 0.0000 3.4363", "O 3.5723 1.5195 2.2059", "O 2.0360 0.0000 0.3591", "O 2.7030 1.5195 5.2830", "O 5.0319 0.0000 4.2674", "O -0.2929 1.5195 1.3748"], "static_permittivity_in_r2SCAN_xx_yy_zz": [10.2, 10.4, 12.2], "supercells": {"small": {"atoms": 80, "nearest_image_Å": 9.5}, "main": {"atoms": 170, "nearest_image_Å": 12.6, "matrix": [[-2, -2, -1], [-4, 1, 0], [1, -1, -2]], "k_point": [0.23, -0.188, -0.083]}, "large": {"atoms": 340, "nearest_image_Å": 16.3}}}, "notes_on_the_results": {"notes_with_values_in_HSE06_unless_they_name_another_method": ["Ge_Ga–S_O(+5) has a charge correction of 3.8 eV, so its energy is less sure.", "Ge_Ga–S_O(+5) fits a point charge poorly, so its correction may be off by 0.3 eV, by a rough estimate.", "Ge_Ga–S_O(+5) has a state in which atoms of the host have joined or left their sites, which isn't counted, whether the host or a guest holds the further holes. It would lie under the less positive charges for a Fermi level below 1.18 eV. The state that is given lies 0.75 eV above it.", "Ge_Ga–S_O(+6) has a state in which atoms of the host have joined or left their sites, which isn't counted, whether the host or a guest holds the further holes. It would lie under the less positive charges for a Fermi level below 0.50 eV.", "Ge_Ga–S_O(+7) has a state in which atoms of the host have joined or left their sites, which isn't counted, whether the host or a guest holds the further holes. It would lie under the less positive charges for a Fermi level below 0.96 eV.", "S_O(+4) has a charge correction of 2.5 eV, so its energy is less sure.", "S_O(+4) has a state in which atoms of the host have joined or left their sites, which isn't counted, whether the host or a guest holds the further holes. It would lie under the less positive charges for a Fermi level below 1.31 eV. The state that is given lies 0.26 eV above it.", "S_O(+5) has a state in which atoms of the host have joined or left their sites, which isn't counted, whether the host or a guest holds the further holes. It would lie under the less positive charges for a Fermi level below 1.03 eV.", "S_O(+6) has a state in which atoms of the host have joined or left their sites, which isn't counted, whether the host or a guest holds the further holes. It would lie under the less positive charges for a Fermi level below 1.29 eV.", "In HSE06 the host traps a hole by itself, 0.24 eV from the band's edge, so a further one that a defect holds no more than 0.05 eV deeper isn't counted."]}, "run_times": ["search of many r²SCAN relaxations, four at a time, in the small cell, 12 runs (80 atoms): 629 to 2,211 s each on 16 vCPUs (AMD EPYC, Intel Xeon).", "r²SCAN relaxation, in the main cell, 70 runs: 52 to 450 s each on 8 vCPUs (AMD EPYC, Intel Xeon).", "HSE06 band edges, in the primitive cell (10 atoms): 16 s on 32 vCPUs (AMD EPYC).", "r²SCAN band edges, in the primitive cell, 2 runs (10 atoms): 4 to 44 s each on 32 vCPUs (AMD EPYC).", "HSE06 relaxation, in the main cell, 34 runs: 7 to 25 s each on one H100.", "r²SCAN relaxation, in the large cell: 58 s on 32 vCPUs (AMD EPYC).", "r²SCAN relaxation, in the large cell, 4 runs: 6 to 14 s each on one H100.", "PBE0 relaxation, in the main cell, 5 runs: 6 to 9 s each on one H100.", "PBE0 band edges, in the primitive cell (10 atoms): 13 s on 32 vCPUs (AMD EPYC)."]}